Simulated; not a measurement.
{"reaction": "[Fe(C₂H₃N₃)(H₂O)₅]³⁺ + e⁻ ⇌ [Fe(C₂H₃N₃)(H₂O)₅]²⁺", "what": "Reduction of Fe(III) with 1 × 1,2,4-triazole, at a net charge of +3, to Fe(II), with no proton", "ligand": {"name": "1,2,4-triazole", "as_a_neutral_molecule": "C₂H₃N₃", "SMILES_without_its_movable_protons,_and_with_its_donors_numbered": "c1[n:3]c[n-:1][n:2]1"}, "about": "An equilibrium in water at 25 °C and infinite dilution, of the sort that decides what wet etches, cleans and polishes dissolve and keep in solution. A complex here has one central atom, and is given in its lowest form found, with whatever number of bound waters that has. Ions and ligands are crossed to fill series, so many of these species would really precipitate, polymerise or react further, or form too slowly to be seen, and none of that is considered.", "series": ["Reduction of M(III) with 1 × 1,2,4-triazole, at a net charge of +3, to M(II), with no proton", "Reduction of Fe(III) with 1 × L, at a net charge of +3, to Fe(II), with no proton", "Reduction of Fe(III) with n × 1,2,4-triazole, at a net charge of +3, to Fe(II), with no proton", "Reduction of Fe(III) with 1 × 1,2,4-triazole, at a net charge of q, to Fe(II), with no proton"], "method": {"solvent": "There are two models of the water, both inside a continuum. The fuller one gives each solute 12 explicit outer waters, beyond any that are bound to its centre. The other has no outer waters. The continuum has no hydrogen bonds, and hydrates small or highly charged ions too weakly, so without outer waters a reaction that neutralises charge is often too favourable by many powers of ten.", "structures": "The learned potential OrbMol-v2, with a cheap continuum and corrections from DFT, searched the number of bound waters, the donors, the protons' places, the shape and the conformation. The lowest forms were then relaxed in B3LYP-D4 by PySCF, in C-PCM water with SMD's radii, with def2-SVP on H to F, def2-TZVP on heavier atoms (less the main groups' f functions), and diffuse functions on N, chalcogens and halogens. They were ranked by their free energy in ωB97M-V, the main method, less 8 kJ/mol for each bound water, which is our estimate of its gain from outer waters. The lowest was given outer waters, as were any close second and any likely form with one or two more bound waters, which may last only among outer ones. The lowest of those was then taken, by that method and the potential's vibrations, or by DFT's own where those were in doubt. It's used in every method. The model with no outer waters uses the form from which that cluster was begun, which needn't be its own lowest. Except under its clusters, a species is described below as it is with no outer waters.", "outer_waters": "The learned potential searched about 250 arrangements of the outer waters on that form, and B3LYP-D4 relaxed the whole of the likeliest cluster in which the solute keeps its protons and ligands. Its vibrations are from one-sided differences of DFT's forces, less the potential's estimate of their anharmonic error. A solute X has the chemical potential of X(H₂O)₁₂, less that of (H₂O)₁₂ at a twelfth of the liquid's concentration. One minimum so stands for the liquid's many arrangements. Bound waters may come off as it relaxes, which leaves more than 12 outer ones, and those further ones are subtracted at water's own chemical potential. The solute's conformation isn't searched again among the waters, so it may keep an inner hydrogen bond that they would really open. A free ligand, or an ion with only water's ligands, usually has the mean of two or three independent searches. Any CCSD(T) value with outer waters is ωB97M-V's, plus what CCSD(T) changes in the reaction without them, in which each proton is for this counted as H₃O⁺ less H₂O. There is none if a species has another form among the waters.", "free_energies": "All methods share the terms for nuclear motion: a rigid rotor with B3LYP-D4's unscaled harmonic vibrations, from differences of its forces, with Grimme's free-rotor entropy for modes under about 100 cm⁻¹. Small imaginary wavenumbers, which waters' nearly free turns often give, count as real. The terms include the spin's multiplicity and the symmetry number, which for a complex and its clusters is that of its donors on the nearest ideal polyhedron, halved if it's chiral and its ligand isn't. A linear complex has the whole molecule's, if that is larger. Other forms, conformers and orbital degeneracy aren't counted. Solutes are at 1 mol/L, and water is the pure liquid.", "stand_ins": "So it searched again, with a closed-shell element standing in for the centre, for the forms of [Fe(C₂H₃N₃)(H₂O)₅]³⁺. DFT relaxed both results with the real element, and the second was taken if it was clearly lower or a new form.", "energies": "Final energies are single points by PySCF, in the def2-TZVPD basis with density fitting, in SMD's continuum of water at 25 °C, with SMD18's radii for Br and I and at least 2 Å for each metal. Elements past Kr have def2's scalar-relativistic core potentials, and there is no other relativity, no spin–orbit coupling and no counterpoise correction. The second continuum is C-PCM, with 1.2 times the van der Waals radii (1.32 Å for H, and at least 2.4 Å for metals) and no surface tensions. The values in a vacuum are on the same structures. There most ions with two or more negative charges don't bind their last electrons, which only the basis holds in. Open shells are unrestricted. Several fillings of the centre's open shell were tried where its levels lie close.", "water": "With outer waters, a water molecule's chemical potential is the step from (H₂O)₁₂ to (H₂O)₁₃, by the means of about 16 searches of each. Without them, it's that of one molecule in the continuum, at 55.34 mol/L.", "protons": "With outer waters, the proton's chemical potential is calculated, as the step from (H₂O)₁₂ to H⁺(H₂O)₁₂. Without them it isn't calculated: its hydration free energy is −1112.5 kJ/mol, which Tissandier and colleagues derived from measurements (as given by Kelly, Cramer and Truhlar, J. Phys. Chem. B 111, 408).", "electrons": "The electron is at the standard hydrogen electrode, with H₂ gas at 1 bar calculated in the same method.", "properties": "Charges, spins and Wiberg's bond orders are of ωB97M-V's orbitals in SMD, in intrinsic atomic orbitals that are built on the free atoms' Hartree–Fock orbitals. The frontier levels are that calculation's too, where the lowest empty one is often a diffuse state, and the dipole is about the centre of mass.", "tests": "Of 464 species that were searched again with twice the starts, 13 came out over 14 kJ/mol lower with outer waters, which is 2.5 powers of ten in a constant, and 13 as much higher. The largest fall was 25 kJ/mol. Of 925 searches of outer waters on ions that had several, 1 ended over 25 kJ/mol above their middle one, or the lower of two. Such a stray is left out, but wouldn't be noticed in a complex with a ligand, which nearly always has only one. In 189 reactions with no outer waters, ωB97M-V/def2-QZVPPD was 2.9 kJ/mol from the main method on average (4.2% of their free energies' mean size). In 189 reactions with no outer waters, ωB97M-V by Psi4 was 0.9 kJ/mol from the main method on average (1.3% of their free energies' mean size).", "runs": "The runs below include those on rival forms, whose warnings needn't apply to the forms that are used."}, "results": [{"model": "with 12 outer waters", "equation": "[Fe(C₂H₃N₃)(H₂O)₅]³⁺ + e⁻ ⇌ [Fe(C₂H₃N₃)(H₂O)₅]²⁺", "known_error": "Against 76 potentials that were measured, or follow from measured constants, ωB97M-V's values with 12 outer waters were 0.20 V off on average (34% of their mean size), with a mean error of +0.12. The other methods' average misses were: PBE0-D3(BJ) 0.19, r²SCAN-D4 0.31, CCSD(T) 0.08 (on 12). Between like-charged cases that differ only in the ion or the ligand, the 104 changes were off by 35% of their measured mean size, and 96% of the 83 of 0.2 V or more had the right sign. Within one oxidation state, the 46 changes were off by 14% of their measured mean size, and 100% of the 35 of 0.2 V or more had the right sign. The check of ωB97M-V, whose marks were 0.3 V, 50% and 85%, was passed. For the 11 with this case's charges, the mean error was +0.10, with a standard deviation of 0.11. For the 5 with this ion, the mean error was +0.23, with a standard deviation of 0.18. Too few have this ligand to give an error for those.", "scatter": "Independent searches of one solute's outer waters scatter by about 6 kJ/mol, which here is a standard deviation of about 0.08 in the value.", "standard potential against the hydrogen electrode, in V": {"ωB97M-V": 1.26, "PBE0-D3(BJ)": 1.12, "r²SCAN-D4": 0.59}, "agreement": "The 3 methods agree in sign, and span 0.67, or 53% of ωB97M-V's value. They share the structures and the model of the water, whose errors aren't in that spread."}, {"model": "with no outer waters", "equation": "[Fe(C₂H₃N₃)(H₂O)₅]³⁺ + e⁻ ⇌ [Fe(C₂H₃N₃)(H₂O)₅]²⁺", "known_error": "Against 76 potentials that were measured, or follow from measured constants, ωB97M-V's values with no outer waters were 0.47 V off on average (83% of their mean size), with a mean error of +0.43. The other methods' average misses were: PBE0-D3(BJ) 0.36, r²SCAN-D4 0.27, LC-ωPBE-D3(BJ) 0.44, CCSD(T) 0.29 (on 12). Between like-charged cases that differ only in the ion or the ligand, the 104 changes were off by 29% of their measured mean size, and 99% of the 83 of 0.2 V or more had the right sign. Within one oxidation state, the 46 changes were off by 18% of their measured mean size, and 100% of the 35 of 0.2 V or more had the right sign. The check of ωB97M-V, whose marks were 0.3 V, 50% and 85%, was missed. For the 11 with this case's charges, the mean error was +0.71, with a standard deviation of 0.29. For the 5 with this ion, the mean error was +0.36, with a standard deviation of 0.45. Too few have this ligand to give an error for those.", "standard potential against the hydrogen electrode, in V": {"ωB97M-V": 1.97, "PBE0-D3(BJ)": 1.65, "r²SCAN-D4": 1.19, "LC-ωPBE-D3(BJ)": 1.94}, "agreement": "The 4 methods agree in sign, and span 0.78, or 40% of ωB97M-V's value. They share the structures and the model of the water, whose errors aren't in that spread.", "in_another_continuum": {"ωB97M-V in C-PCM": 2.38}}], "free_energy's_parts_kJ_per_mol, with H₂ as the reductant": {"ωB97M-V energy in a vacuum": 49.1, "ωB97M-V SMD solvation": 911.2, "the protons' cited hydration": -1112.5, "B3LYP-D4 nuclear motion, with spin and symmetry": -37.9, "total with no outer waters": -190.2, "ωB97M-V change to the model with outer waters": 68.8, "total with 12 outer waters": -121.4}, "species": [{"species": "[Fe(C₂H₃N₃)(H₂O)₅]³⁺", "spin": "sextet", "spins_tried": ["sextet"], "ωB97M-V_⟨S²⟩": 8.754, "coordination_number": 6, "shape": "octahedral", "opposite_each_other": ["H₂O and H₂O", "H₂O and H₂O", "H₂O and ring N (like atom 1) of C₂H₃N₃"], "bonds_to_the_centre": [{"donor": "ring N (like atom 1) of C₂H₃N₃", "B3LYP-D4_lengths_Å": [2.064], "ωB97M-V_bond_orders": [0.31]}, {"donor": "H₂O", "B3LYP-D4_lengths_Å": [2.022, 2.05, 2.051, 2.057, 2.063], "ωB97M-V_bond_orders": [0.27, 0.24, 0.25, 0.26, 0.24]}], "ωB97M-V_charges_e": {"Fe": 2.0, "C₂H₃N₃": 0.27, "H₂O, on average": 0.15}, "ωB97M-V_spin_on_the_centre": 4.4, "the_ligands'_movable_protons_are_on": {"ring N (like atom 3)": 1}, "most_positive_proton": {"on": "O", "ωB97M-V_charge_e": 0.461, "B3LYP-D4_bond_length_Å": 0.973}, "ωB97M-V_levels_eV": {"highest filled": -11.112, "lowest empty": -2.651}, "ωB97M-V_dipole_D": 8.41, "ωB97M-V_SMD_solvation_energy_kJ_per_mol": -1774.4, "B3LYP-D4_zero_point_energy_kJ_per_mol": 488.9, "symmetry_number": 4, "searched": {"relaxations by the learned potential": 704, "constitutions ranked by DFT": 65, "forms that DFT began to relax": 19}, "other_forms": [{"form": "[Fe(C₂H₄N₃)(OH)(H₂O)₄]³⁺", "spin": "sextet", "shape": "octahedral", "donors": {"ring N (like atom 1) of C₂H₄N₃": 1, "H₂O": 4, "OH": 1}, "the_ligands'_movable_protons_are_on": {"ring N (like atom 3)": 1, "ring N (like atom 1)": 1}, "free_energy_above_it_with_no_outer_waters_kJ_per_mol": {"ωB97M-V": 10.0, "PBE0-D3(BJ)": 10.8, "r²SCAN-D4": 5.2, "LC-ωPBE-D3(BJ)": 3.4}}, {"form": "[Fe(C₂H₃N₃)(H₂O)₆]³⁺", "spin": "sextet", "shape": "pentagonal bipyramidal", "donors": {"ring N (like atom 1) of C₂H₃N₃": 1, "H₂O": 6}, "the_ligands'_movable_protons_are_on": {"ring N (like atom 3)": 1}, "free_energy_above_it_with_no_outer_waters_kJ_per_mol": {"ωB97M-V": 34.3, "PBE0-D3(BJ)": 38.7, "r²SCAN-D4": 26.6, "LC-ωPBE-D3(BJ)": 42.1}}], "B3LYP-D4_harmonic_wavenumbers_cm⁻¹": "47 66 77 80 97 112 133 138 151 158 172 181 192 195 211 235 246 255 296 329 341 351 383 406 425 439 445 611 632 645 677 683 688 697 722 820 893 920 979 994 1074 1119 1165 1231 1343 1441 1529 1560 1563 1582 1582 1584 1589 3288 3296 3376 3560 3706 3707 3708 3714 3749 3785 3786 3789 3797", "B3LYP-D4_atoms_Å": "Fe 0.000 0.000 0.000; C 3.387 -1.899 1.351; N 2.506 -2.834 1.810; C 1.277 -2.413 1.468; N 1.408 -1.264 0.823; N 2.735 -0.938 0.748; H 4.466 -1.962 1.477; H 0.344 -2.929 1.683; O -1.593 -1.163 0.448; O 1.624 1.172 -0.467; O 0.080 -1.034 -1.783; O -1.154 1.450 -0.878; O -0.248 0.950 1.800; H 2.733 -3.693 2.318; H -2.250 -0.900 1.116; H -2.035 -1.714 -0.221; H 2.437 0.686 -0.176; H 1.747 1.416 -1.402; H 0.935 -1.409 -2.060; H -0.296 -0.586 -2.562; H -2.029 1.206 -1.228; H -0.753 2.075 -1.508; H -0.266 0.437 2.628; H -0.949 1.624 1.865", "forms_compared_with_outer_waters": {"about": "Each is from its own search, and as DFT left it. Their free energies are by ωB97M-V and the learned potential's vibrations, and are unsure by about 10 kJ/mol. ", "forms": [{"form": "[Fe(C₂H₃N₃)(H₂O)₅]³⁺", "spin": "sextet", "shape": "octahedral", "donors": {"ring N (like atom 1) of C₂H₃N₃": 1, "H₂O": 5}, "the_ligands'_movable_protons_are_on": {"ring N (like atom 3)": 1}, "free_energy_kJ_per_mol": 0}, {"form": "[Fe(C₂H₄N₃)(OH)(H₂O)₄]³⁺", "spin": "sextet", "shape": "octahedral", "donors": {"ring N (like atom 1) of C₂H₄N₃": 1, "H₂O": 4, "OH": 1}, "the_ligands'_movable_protons_are_on": {"ring N (like atom 3)": 1, "ring N (like atom 1)": 1}, "free_energy_kJ_per_mol": 24}]}, "its_clusters_with_outer_waters": [{"hydrogen_bonds_given_to_the_outer_waters": 10, "hydrogen_bonds_taken_from_them": 2, "ωB97M-V_charge_on_them_e": 0.84, "B3LYP-D4_bonds_to_the_centre_Å": {"ring N (like atom 1) of C₂H₃N₃": [2.108], "H₂O": [2.017, 2.033, 2.047, 2.048, 2.078]}, "ωB97M-V_chemical_potential_less_that_with_no_outer_waters_kJ_per_mol": -80.4}], "the_first_cluster's_B3LYP-D4_atoms_Å": "Fe 0.000 0.000 0.000; C 3.298 -2.083 1.419; N 2.377 -2.918 1.972; C 1.172 -2.413 1.647; N 1.356 -1.319 0.930; N 2.697 -1.107 0.781; H 4.374 -2.220 1.504; H 0.212 -2.839 1.928; O -1.529 -1.307 0.293; O 1.691 1.194 -0.187; O 0.453 -0.886 -1.754; O -1.221 1.356 -0.930; O -0.401 0.923 1.782; H 2.565 -3.779 2.541; H -2.133 -1.043 1.038; H -2.098 -1.459 -0.519; H 2.463 0.585 -0.100; H 1.774 1.730 -1.032; H 0.083 -1.792 -1.987; H 0.502 -0.336 -2.585; H -1.573 1.108 -1.834; H -0.942 2.320 -0.968; H -0.354 1.930 1.792; H -1.271 0.658 2.172; O -2.860 -0.080 2.250; H -3.372 0.576 1.709; H -3.409 -0.339 3.004; O -0.435 3.872 -0.899; H -1.084 4.546 -1.151; H -0.339 3.917 0.091; O 1.585 2.732 -2.321; H 2.337 3.292 -2.567; H 0.908 3.329 -1.918; O -0.117 3.541 1.740; H 0.859 3.586 1.886; H -0.548 4.092 2.440; O -0.628 -3.214 -2.317; H -0.465 -3.522 -3.222; H -1.549 -2.867 -2.319; O -2.106 0.600 -3.310; H -1.228 0.648 -3.758; H -2.697 1.201 -3.790; O 0.546 0.732 -3.871; H 1.086 0.509 -4.644; H 0.959 1.527 -3.453; O -1.317 5.093 3.646; H -2.208 5.378 3.386; H -1.447 4.632 4.491; O -2.867 -1.676 -1.961; H -3.823 -1.839 -1.970; H -2.709 -0.879 -2.521; O 2.809 -5.181 3.487; H 3.339 -5.020 4.284; H 3.278 -5.892 3.020; O -3.700 1.742 0.461; H -4.417 1.486 -0.139; H -2.877 1.615 -0.058; O 2.568 3.122 1.785; H 3.143 3.761 1.337; H 2.371 2.442 1.108"}, {"species": "[Fe(C₂H₃N₃)(H₂O)₅]²⁺", "spin": "quintet", "spins_tried": ["quintet"], "ωB97M-V_⟨S²⟩": 6.006, "coordination_number": 6, "shape": "octahedral", "opposite_each_other": ["H₂O and H₂O", "H₂O and H₂O", "H₂O and ring N (like atom 3) of C₂H₃N₃"], "bonds_to_the_centre": [{"donor": "ring N (like atom 3) of C₂H₃N₃", "B3LYP-D4_lengths_Å": [2.132], "ωB97M-V_bond_orders": [0.22]}, {"donor": "H₂O", "B3LYP-D4_lengths_Å": [2.161, 2.166, 2.17, 2.175, 2.186], "ωB97M-V_bond_orders": [0.15, 0.15, 0.16, 0.15, 0.15]}], "ωB97M-V_charges_e": {"Fe": 1.43, "C₂H₃N₃": 0.13, "H₂O, on average": 0.09}, "ωB97M-V_spin_on_the_centre": 3.79, "the_ligands'_movable_protons_are_on": {"ring N (like atom 1)": 1}, "most_positive_proton": {"on": "O", "ωB97M-V_charge_e": 0.434, "B3LYP-D4_bond_length_Å": 0.971}, "ωB97M-V_levels_eV": {"highest filled": -8.906, "lowest empty": 0.379}, "ωB97M-V_dipole_D": 10.63, "ωB97M-V_SMD_solvation_energy_kJ_per_mol": -863.2, "B3LYP-D4_zero_point_energy_kJ_per_mol": 478.5, "symmetry_number": 4, "searched": {"relaxations by the learned potential": 528, "constitutions ranked by DFT": 54, "forms that DFT began to relax": 11}, "other_forms": [{"form": "[Fe(C₂H₃N₃)(H₂O)₅]²⁺", "spin": "quintet", "shape": "octahedral", "donors": {"ring N (like atom 1) of C₂H₃N₃": 1, "H₂O": 5}, "the_ligands'_movable_protons_are_on": {"ring N (like atom 3)": 1}, "free_energy_above_it_with_no_outer_waters_kJ_per_mol": {"ωB97M-V": 9.2, "PBE0-D3(BJ)": 8.0, "r²SCAN-D4": 7.3, "LC-ωPBE-D3(BJ)": 9.5}}, {"form": "[Fe(C₂H₃N₃)(H₂O)₄]²⁺", "spin": "quintet", "shape": "trigonal bipyramidal", "donors": {"ring N (like atom 1) of C₂H₃N₃": 1, "H₂O": 4}, "the_ligands'_movable_protons_are_on": {"ring N (like atom 3)": 1}, "free_energy_above_it_with_no_outer_waters_kJ_per_mol": {"ωB97M-V": 24.4, "PBE0-D3(BJ)": 19.2, "r²SCAN-D4": 22.9, "LC-ωPBE-D3(BJ)": 18.9}}], "B3LYP-D4_harmonic_wavenumbers_cm⁻¹": "69i 9i 25 48 60 68 75 96 102 105 113 123 130 132 150 159 188 194 239 269 278 293 313 324 336 351 373 388 494 514 526 536 551 642 674 694 905 907 989 1016 1084 1164 1194 1290 1333 1426 1513 1574 1574 1579 1580 1584 1584 3274 3289 3580 3748 3753 3754 3754 3754 3823 3830 3830 3831 3833", "B3LYP-D4_atoms_Å": "Fe 0.000 0.000 0.000; C 3.004 0.410 0.853; N 2.080 -0.396 0.249; C 2.778 -1.463 -0.139; N 4.050 -1.289 0.223; N 4.217 -0.106 0.855; H 2.765 1.379 1.289; H 2.400 -2.339 -0.662; O -0.229 0.578 2.096; O 0.349 2.075 -0.494; O -2.115 0.410 -0.258; O 0.128 -0.569 -2.095; O -0.510 -2.056 0.452; H 4.836 -1.923 0.072; H -0.574 -0.102 2.697; H 0.552 0.944 2.541; H 0.218 2.735 0.206; H -0.088 2.437 -1.281; H -2.711 -0.291 0.054; H -2.448 1.229 0.145; H -0.664 -0.976 -2.482; H 0.402 0.115 -2.727; H -0.723 -2.287 1.371; H -1.184 -2.494 -0.092", "forms_compared_with_outer_waters": {"about": "Each is from its own search, and as DFT left it. Their free energies are by ωB97M-V and the learned potential's vibrations, and are unsure by about 10 kJ/mol. ", "forms": [{"form": "[Fe(C₂H₃N₃)(H₂O)₅]²⁺", "spin": "quintet", "shape": "octahedral", "donors": {"ring N (like atom 3) of C₂H₃N₃": 1, "H₂O": 5}, "the_ligands'_movable_protons_are_on": {"ring N (like atom 1)": 1}, "free_energy_kJ_per_mol": 0}, {"form": "[Fe(C₂H₃N₃)(H₂O)₅]²⁺", "spin": "quintet", "shape": "octahedral", "donors": {"ring N (like atom 1) of C₂H₃N₃": 1, "H₂O": 5}, "the_ligands'_movable_protons_are_on": {"ring N (like atom 3)": 1}, "free_energy_kJ_per_mol": 11}]}, "its_clusters_with_outer_waters": [{"hydrogen_bonds_given_to_the_outer_waters": 10, "hydrogen_bonds_taken_from_them": 2, "ωB97M-V_charge_on_them_e": 0.56, "B3LYP-D4_bonds_to_the_centre_Å": {"ring N (like atom 3) of C₂H₃N₃": [2.159], "H₂O": [2.153, 2.159, 2.161, 2.186, 2.243]}, "ωB97M-V_chemical_potential_less_that_with_no_outer_waters_kJ_per_mol": -18.7}], "the_first_cluster's_B3LYP-D4_atoms_Å": "Fe 0.000 0.000 0.000; C 2.710 -1.549 0.527; N 2.062 -0.604 -0.214; C 2.946 -0.251 -1.144; N 4.064 -0.958 -0.955; N 3.935 -1.791 0.102; H 2.264 -2.057 1.380; H 2.809 0.483 -1.934; O 0.221 -0.165 2.135; O 0.428 2.116 0.050; O -2.166 0.285 0.080; O -0.131 0.218 -2.146; O -0.481 -2.190 -0.064; H 4.927 -0.922 -1.497; H 0.030 -1.083 2.445; H -0.263 0.446 2.737; H 0.078 2.665 0.794; H 0.118 2.556 -0.772; H -2.582 -0.443 -0.443; H -2.566 0.227 0.990; H -0.550 -0.466 -2.716; H -0.424 1.103 -2.451; H -0.476 -2.542 0.863; H -1.394 -2.309 -0.406; O -1.151 -1.952 -3.473; H -1.223 -2.051 -4.434; H -0.406 -2.535 -3.177; O -2.890 -1.910 -1.380; H -2.437 -1.977 -2.254; H -3.693 -2.448 -1.435; O 1.073 -4.675 3.848; H 1.841 -4.307 4.313; H 1.452 -5.319 3.228; O -2.930 4.542 0.927; H -3.685 4.478 1.531; H -3.090 3.853 0.235; O -3.206 0.168 2.563; H -2.570 0.738 3.066; H -4.074 0.590 2.656; O -0.438 -2.761 2.560; H 0.089 -3.447 3.032; H -1.352 -2.763 2.939; O -3.116 2.615 -1.001; H -3.961 2.444 -1.445; H -2.830 1.749 -0.613; O 0.891 -3.231 -2.208; H 0.898 -4.199 -2.176; H 0.499 -2.946 -1.348; O -0.645 3.665 2.041; H -1.485 4.050 1.667; H -0.109 4.417 2.335; O -1.209 1.603 3.663; H -1.039 1.766 4.602; H -1.006 2.447 3.180; O -2.991 -2.439 3.468; H -3.136 -1.515 3.151; H -3.645 -2.975 2.995; O -0.765 2.881 -2.334; H -0.664 3.595 -2.982; H -1.692 2.928 -1.996"}], "run_times": ["a search by a learned potential (OrbMol-v2, with a cheap continuum), with single points by B3LYP-D4 in C-PCM water in PySCF, 3 runs (3 to 27 atoms): 18 to 1,010 s each on 8 vCPUs (AMD EPYC, Intel Xeon).", "relaxation of the likeliest forms by B3LYP-D4 in C-PCM water, in PySCF, 6 runs (24 to 27 atoms): 187 to 2,893 s each on 16 vCPUs (AMD EPYC, Intel Xeon).", "a search by a learned potential (OrbMol-v2, with a cheap continuum), with single points and forces by B3LYP-D4 in C-PCM water in PySCF, 4 runs (27 atoms): 944 to 1,146 s each on 8 vCPUs (AMD EPYC).", "a search by a learned potential (OrbMol-v2, with a cheap continuum and a closed-shell stand-in for the centre), with single points and forces by B3LYP-D4 in C-PCM water in PySCF (24 atoms): 901 s on 8 vCPUs (AMD EPYC).", "relaxation of the likeliest forms by B3LYP-D4 in C-PCM water, in PySCF (3 atoms): 17 s on 4 vCPUs (AMD EPYC).", "vibrations by B3LYP-D4 in C-PCM water, in PySCF, 2 runs (2 to 3 atoms): 5 to 7 s each on 4 vCPUs (AMD EPYC).", "def2-TZVPD single points in PySCF, in four functionals in SMD water, and in ωB97M-V also in C-PCM and a vacuum, 11 runs (2 to 27 atoms): 5 to 2,000 s each on 4 vCPUs (AMD EPYC, Intel Xeon).", "vibrations by B3LYP-D4 in C-PCM water, in PySCF, 6 runs (21 to 27 atoms): 744 to 1,222 s each on 16 vCPUs (AMD EPYC).", "a search of outer waters by a learned potential (OrbMol-v2, with a cheap continuum), 4 runs (60 atoms): 1,254 to 1,593 s each on 32 vCPUs (AMD EPYC).", "relaxation with outer waters by B3LYP-D4 in C-PCM water, in PySCF, 4 runs (60 atoms): 1,307 to 1,994 s each on 32 vCPUs (AMD EPYC, Intel Xeon).", "def2-TZVPD single points in PySCF, in three functionals in SMD water, 4 runs (60 atoms): 1,143 to 2,153 s each on 32 vCPUs (AMD EPYC, Intel Xeon).", "vibrations with outer waters by B3LYP-D4 in C-PCM water, in PySCF, 8 runs (60 atoms): 2,216 to 2,671 s each on 32 vCPUs (AMD EPYC, Intel Xeon).", "relaxation by B3LYP-D4 in C-PCM water, in PySCF (2 atoms): 17 s on 4 vCPUs (AMD EPYC)."]}